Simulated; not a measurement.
{"formula": "LaAg2Zn3", "space_group": "P6/mmm", "property": "orbital make-up of the electronic states", "method": {"name": "r²SCAN, with Löwdin's projections of the states", "program": "our DFT code", "known_error": "In our tests on 61 crystals, our DFT code and VASP agreed within 0.05 eV on a centre and 1 point on a share nine times in ten, but another choice of orbitals often changes a share by 10 to 60% of itself, and typically moves a centre by 0.1 eV, or by 0.3 for an early metal's d and 0.7 for a metal's p."}, "notes": ["Our DFT code projects the states on free atoms' orbitals, made orthogonal by Löwdin's method, and our own script averages over energy, so counts and shares are approximate.", "A shell's centre is the mean energy of the middle 80% of its filled states, over all its element's atoms, and its marks are the means around their 10% and 90% points. Its count includes its share of the bonds, so a formally empty shell has one too.", "In our tests against measurement (in arXiv:1505.05245 and arXiv:2007.11150), r²SCAN put the d states of Zn and Cd 1.6 to 3.2 eV too high.", "Energies are from the Fermi level, and states are counted down to −12 eV, or −17 for La 5d and Zn 3d. A shell may have gaps between its marks, so its centre is a mean and needn't be a level. Weight in a distant band can pull a mark far out, and the centre too.", "Densities of states are of both spins, and are converged to about 5%, except beside narrow peaks and in dips. Those at the Fermi level are averaged over about 0.1 eV, so beside a steep edge they take in its tail.", "The d shell of La is wide enough to take in part of the neighbours' states, so its weight in the filled states and at the Fermi level can be too high.", "The f shell of La is empty in the free atom, so its count is mixed in from other states, and its weight in the filled states and at the Fermi level depends much on the projection."], "caution": "Some of these results are doubtful; see the notes after them.", "values": {"filled_shells": {"La 5d": {"electrons_per_atom": 2.8, "centre_eV": -1.97, "lower_mark_eV": -6.2, "upper_mark_eV": -0.2}, "La 4f": {"electrons_per_atom": 0.1, "centre_eV": -2.1, "lower_mark_eV": -6.0, "upper_mark_eV": -0.1}, "Ag 4d": {"electrons_per_atom": 9.8, "centre_eV": -5.34, "lower_mark_eV": -6.4, "upper_mark_eV": -4.5}, "Zn 3d": {"electrons_per_atom": 10.0, "centre_eV": -7.4, "lower_mark_eV": -7.8, "upper_mark_eV": -6.8}}, "states_at_the_fermi_level_per_eV_per_atom": 0.49, "mean_states_per_eV_per_atom_in_ranges_from_the_fermi_level": {"−1.5 to 0 eV": 0.44, "−0.3 to 0 eV": 0.52, "0 to 0.3 eV": 0.45, "0 to 1.5 eV": 0.36}, "shares_at_the_fermi_level_percent": {"La 5d": 40, "La 4f": 5, "Ag 4d": 3, "Zn 3d": 1, "the rest": 52}, "states_at_the_fermi_level_per_eV_per_atom_of_its_element": {"La 5d": 1.16, "La 4f": 0.13, "Ag 4d": 0.047, "Zn 3d": 0.007}}, "structure": {"cell": {"a": 5.455, "c": 4.467}, "sites": [["La", "1a", 0, 0, 0], ["Ag", "2c", "1/3", "2/3", 0], ["Zn", "3g", 0.5, 0, 0.5]], "relaxed_in": "r²SCAN", "starting_structure": "a calculated one, made by putting other elements into a structure from the Materials Project or the Crystallography Open Database and relaxing it with the learned potential PET-OMat"}, "ground_state": {"method": "r²SCAN", "program": "our DFT code", "energy_above_hull_meV_per_atom": 0, "magnetic_order": "none"}, "notes_on_the_results": {"notes": ["Within 1.5 eV of the Fermi level the density of states, per eV and atom and averaged over about 0.1 eV, is highest (0.52) at −0.10 eV. It stays above half of that from −1.88 to +1.28 eV, which reaches beyond those 1.5 eV. Within 1.5 eV of the Fermi level it is lowest (0.26) at +1.30 eV.", "The rest of the states lies in shells that aren't named, such as most elements' outer s, or in no orbital, as between the atoms. At the Fermi level it is so large that the named shells are a poor description. Most metals' empty p shells aren't projected on, so their neighbours' counts and shares take in part of that weight."]}, "run_times": {"this_property": ["Our DFT code, r²SCAN single point with density of states (6 atoms, 8×8×8 k-mesh, 2,940-point k-mesh for the density of states): 25 s on 4 vCPUs (AMD EPYC)."]}}